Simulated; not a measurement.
{"formula": "MnTa2Te4", "space_group": "C2/m", "property": "Bader charges", "method": {"name": "r²SCAN, with Bader's analysis of the density", "program": "our DFT code", "known_error": "In our tests on over 100 crystals, our DFT code's and VASP's mean charges of an element differed by 0.01 e in the median, and by about 0.3 e at most, in perchlorates, where our DFT code's match a calculation with all the electrons."}, "notes": ["Sites are numbered by element in the order of the structure's list, and are given only where an element's atoms differ by 0.05 e or more.", "A Bader charge is not an oxidation state: in a salt it's usually smaller, and in an alloy it also counts how the atoms share the space.", "Our own script averages the atoms' charges, and gives any maximum of the density on a bond between two like atoms of a non-metal or metalloid to those atoms.", "Electrons between the atoms, as in an electride, count as an atom's unless the density has a maximum there.", "The values leave out spin–orbit coupling.", "The remaining notes are on the crystal's structure and ground state.", "r²SCAN can give a metal moments that are too large, or that the real one lacks, and can choose the wrong order."], "structure": {"cell": {"a": 15.275, "b": 3.752, "c": 6.735, "beta": 115.69}, "sites": [["Mn", "2a", 0, 0, 0], ["Ta", "4i", 0.2541, 0, 0.3281], ["Te", "4i", 0.1031, 0, 0.4528], ["Te", "4i", 0.3552, 0, 0.02]], "relaxed_in": "r²SCAN", "starting_structure": "a calculated one from the Alexandria database"}, "values": {"mean_charges_e": {"Mn": 0.97, "Ta": 1.1, "Te": -0.79}, "charges_of_unlike_sites_e": {"Te1": -0.75, "Te2": -0.83}, "mean_basin_volumes_Å3": {"Mn": 13.8, "Ta": 16.4, "Te": 31.8}}, "ground_state": {"method": "r²SCAN", "program": "our DFT code", "energy_above_hull_meV_per_atom": 52, "magnetic_order": "antiferromagnetic"}, "run_times": {"this_property": ["Our DFT code, r²SCAN single point with Bader charges (14 atoms, 320 k-points, spin-polarised): 78 s on 16 vCPUs (Intel Xeon)."]}}